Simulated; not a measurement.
{"formula": "Ba2AlAmO5", "space_group": "P2_1", "property": "orbital make-up of the electronic states", "method": {"name": "r²SCAN, with Löwdin's projections of the states", "program": "our DFT code", "known_error": "In our tests on 61 crystals, our DFT code and VASP agreed within 0.05 eV on a centre and 1 point on a share nine times in ten, but another choice of orbitals often changes a share by 10 to 60% of itself, and typically moves a centre by 0.1 eV, or by 0.3 for an early metal's d and 0.7 for a metal's p."}, "notes": ["Our DFT code projects the states on free atoms' orbitals, made orthogonal by Löwdin's method, and our own script averages over energy, so counts and shares are approximate.", "A shell's centre is the mean energy of the middle 80% of its filled states, over all its element's atoms, and its marks are the means around their 10% and 90% points. Its count includes its share of the bonds, so a formally empty shell has one too.", "What a shell has below the lowest energy that is counted, as in the 2s bands of N, O and F, is left out, so its count can be short.", "Energies are from the valence-band top, and states are counted down to −12 eV, or −17 for Ba 5p. A shell may have gaps between its marks, so its centre is a mean and needn't be a level. Weight in a distant band can pull a mark far out, and the centre too.", "In reality the 5f states of Am are much changed by spin–orbit coupling and by correlation, which are left out, so their figures are only a rough guide.", "The shares of the highest filled and the lowest empty state are means over any states that are degenerate with them. Those within 0.3 eV can differ, since a flatter band nearby can outweigh that state.", "The rest of the states lies in shells that aren't named, such as most elements' outer s, or in no orbital, as between the atoms. Most metals' empty p shells aren't projected on, so their neighbours' counts and shares take in part of that weight.", "The empty d shell of Ba is projected on for the shares, and not for the counts.", "The d shells of Ba and Am are wide enough to take in part of the neighbours' states, so their weight in the filled states can be too high.", "These states are calculated without spin–orbit coupling, which would split Ba 5p.", "The remaining notes are on the crystal's structure and ground state.", "Nearly all the compounds of Am from which the hull is built are copies of like elements' compounds, so a missing competing phase is likelier than usual.", "A partly filled 5f shell has several states in r²SCAN, and a calculation can end in one that is up to 0.1 eV per atom above the lowest, with another gap and another ranking of the magnetic orders. In our tests against measurement, r²SCAN bound trivalent americium too weakly, by about 0.8 eV for each Am atom, and tetravalent by 0.4. So it can make americium divalent where it really isn't.", "The ground state's moments on americium are the spins alone, without the orbital moments that spin–orbit coupling brings. In trivalent americium, the usual kind, the orbital moment cancels the spin, so americium may really have no moment.", "r²SCAN puts the filled 5f levels of americium too high and the empty ones too low, so the real gap may be much wider than r²SCAN's, as it was by 1.5 to 2 eV in our tests of three dioxides.", "The ground state's two gaps alone don't show whether spin–orbit coupling has inverted the bands.", "With spin–orbit coupling a gap in r²SCAN is usually too narrow, unless the bands are inverted, so it needn't be nearer the real one than the gap without.", "r²SCAN can choose the wrong magnetic order, or give one to a crystal that really has none."], "caution": "The crystal's structure or ground state is in some doubt; see the notes after the results.", "values": {"filled_shells": {"Ba 5p": {"electrons_per_atom": 5.8, "centre_eV": -13.38, "lower_mark_eV": -13.7, "upper_mark_eV": -12.6}, "Al 3p": {"electrons_per_atom": 0.7, "centre_eV": -4.99, "lower_mark_eV": -5.5, "upper_mark_eV": -3.8}, "Am 6d": {"electrons_per_atom": 1.2, "centre_eV": -4.5, "lower_mark_eV": -5.6, "upper_mark_eV": -3.4}, "Am 5f": {"electrons_per_atom": 6.3, "centre_eV": -0.74, "lower_mark_eV": -2.9, "upper_mark_eV": -0.1}, "O 2p": {"electrons_per_atom": 5.1, "centre_eV": -4.02, "lower_mark_eV": -5.6, "upper_mark_eV": -3.0}}, "shares_within_0.3_eV_of_the_valence_band_top_percent": {"Am 5f": 89, "O 2p": 7, "Ba 5d": 1, "the rest": 2}, "shares_within_0.3_eV_of_the_conduction_band_bottom_percent": {"Am 5f": 79, "O 2p": 14, "Ba 5d": 2, "Am 6d": 1, "the rest": 3}, "shares_of_the_highest_filled_state_percent": {"Am 5f": 89, "O 2p": 7, "Ba 5d": 2, "Am 6d": 1, "the rest": 2}, "shares_of_the_lowest_empty_state_percent": {"Am 5f": 80, "O 2p": 12, "Ba 5d": 3, "Am 6d": 1, "Al 3p": 1, "the rest": 4}, "other_spins_edge_below_the_valence_band_top_eV": 2.78, "other_spins_edge_above_the_conduction_band_bottom_eV": 1.32, "top_and_bottom_have_opposite_spins": false}, "structure": {"cell": {"a": 7.31, "b": 6.094, "c": 7.503, "beta": 117.1}, "sites": [["Ba", "2a", 0.1296, -0.0017, 0.3958], ["Ba", "2a", 0.3104, 0.5, 0.1369], ["Al", "2a", 0.1653, 0.9895, 0.8399], ["Am", "2a", 0.4021, 0.4992, 0.6618], ["O", "2a", 0.0952, 0.5139, 0.3425], ["O", "2a", 0.2119, 0.0105, 0.091], ["O", "2a", 0.2445, 0.7295, 0.7926], ["O", "2a", 0.298, 0.1968, 0.7812], ["O", "2a", 0.4957, 0.7702, 0.504]], "relaxed_in": "r²SCAN", "starting_structure": "a guess, made by putting other elements into another crystal's structure, with its cell estimated from like compounds, by learned potentials and a fit to DFT's volumes"}, "ground_state": {"method": "r²SCAN", "program": "our DFT code", "energy_above_hull_meV_per_atom": 3, "magnetic_order": "ferromagnetic", "kind_of_order_is_decided_in_this_method": false}, "notes_on_the_results": {"notes": ["The highest energy at which Ba 5p holds most of the states is −13.04 eV, and the next band begins 6.35 eV above that.", "The remaining notes are on the crystal's structure and ground state.", "The magnetic order is undecided, since the lowest states are too close to rank with confidence."]}, "run_times": {"this_property": ["Our DFT code, r²SCAN single point with density of states, 2 runs (18 atoms, 5×5×5 k-mesh, 9×9×9 k-mesh for the density of states, spin-polarised): 6.7 to 8.6 min each on 16 vCPUs (Intel Xeon).", "Of these, the runs added for the analysis of the shells (methods run: r²SCAN) used 1.8 vCPU-hours.", "Of these, the runs added for the analysis of the band edges (methods run: r²SCAN) used 2.3 vCPU-hours.", "A calculation may also rest on runs that weren't added for it."]}}